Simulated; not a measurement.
{"series": "CH2NC(CH3)NCH* → CHNC(CH3)NCH* + H*, on the clean faces of conductors", "what_changes": "the face", "about": "These values are gathered from the members' own records, and the series may have further members that aren't given here. A pair of members is compared in the methods that have both. The methods disagree on it if two put it in opposite orders, each by more than any stated margin, and it's otherwise too close to tell if one is within that margin. Signs are counted likewise. A percentage is null where the mean size is within the margin. Agreement between methods doesn't show that they're right.", "quantities": [{"quantity": "the reaction's energy, in eV", "methods_and_checks": ["Plane-wave PAW DFT. rev-vdW-DF2 made the structures and vibrations, from starts that learned potentials proposed, and r²SCAN+rVV10, optB88-vdW and RPBE are single points on those structures. optB88-vdW is close kin to rev-vdW-DF2, so their agreement shows little, and RPBE has no dispersion, so it binds large fragments too weakly. A star marks what is adsorbed. Each fragment is alone in its cell on a clean face, where a film that grows is crowded and rough. Energies are electronic, with no zero-point energy unless they say so. Against 9 binding energies of H, O and small molecules on Ru, Rh and Ir, derived from measurements, the mean absolute error was 0.33 eV (29% of the mean size) in rev-vdW-DF2, 0.49 (43%) in r²SCAN+rVV10, 0.33 (29%) in optB88-vdW and 0.29 (25%) in RPBE. In rev-vdW-DF2, all of them were too strong. RPBE's error is mostly that of NH₃ and two alkanes, which it binds too weakly or not at all. In rev-vdW-DF2, 7 differences between them of over 0.2 eV (0.61 on average) were 25% off, and 100% had the right sign. So rev-vdW-DF2 missed our pass mark (0.2 eV and 25%, with differences under 50% off and 85% right in sign). Trends between faces are barely tested. No measured case had a halogen, a precursor or a large ligand, or was on Mo or a compound."], "members": [{"member": "CoAl(110)", "rev-vdW-DF2": -0.34, "r²SCAN+rVV10": -0.43, "optB88-vdW": -0.22, "RPBE": -0.27}, {"member": "RuAl(110)", "rev-vdW-DF2": -0.32, "r²SCAN+rVV10": -0.45, "optB88-vdW": -0.21, "RPBE": -0.29}], "agreement": {"margin": 0.05, "all methods but RPBE": {"on_each_member's_sign": {"agree": 2, "disagree": 0}, "on_each_pair's_order": {"agree": 0, "disagree": 0, "too_close_to_tell": 1}}, "all methods": {"on_each_member's_sign": {"agree": 2, "disagree": 0}, "on_each_pair's_order": {"agree": 0, "disagree": 0, "too_close_to_tell": 1}}, "r²SCAN+rVV10 against rev-vdW-DF2": {"on_each_member's_sign": {"agree": 2, "disagree": 0}, "on_each_pair's_order": {"agree": 0, "disagree": 0, "too_close_to_tell": 1}, "mean_difference": -0.11, "mean_absolute_difference_as_percent_of_the_mean_size": 33.3, "mean_absolute_difference_in_changes_between_members_as_percent_of_their_mean_size": null}, "optB88-vdW against rev-vdW-DF2": {"on_each_member's_sign": {"agree": 2, "disagree": 0}, "on_each_pair's_order": {"agree": 0, "disagree": 0, "too_close_to_tell": 1}, "mean_difference": 0.115, "mean_absolute_difference_as_percent_of_the_mean_size": 34.8, "mean_absolute_difference_in_changes_between_members_as_percent_of_their_mean_size": null}, "RPBE against rev-vdW-DF2": {"on_each_member's_sign": {"agree": 2, "disagree": 0}, "on_each_pair's_order": {"agree": 0, "disagree": 0, "too_close_to_tell": 1}, "mean_difference": 0.05, "mean_absolute_difference_as_percent_of_the_mean_size": 15.2, "mean_absolute_difference_in_changes_between_members_as_percent_of_their_mean_size": null}}}, {"quantity": "the barrier, as the rise from the reactants to the highest of them, the top and the products, in eV", "methods_and_checks": ["Plane-wave PAW DFT. rev-vdW-DF2 made the structures and vibrations, from starts that learned potentials proposed, and r²SCAN+rVV10, optB88-vdW and RPBE are single points on those structures. optB88-vdW is close kin to rev-vdW-DF2, so their agreement shows little, and RPBE has no dispersion, so it binds large fragments too weakly. A star marks what is adsorbed. Each fragment is alone in its cell on a clean face, where a film that grows is crowded and rough. Energies are electronic, with no zero-point energy unless they say so. Against 15 barriers of small molecules on Ru, Rh, Ir and NiAl, derived from measurements (three are those of functionals that match molecular beams, one of them RPBE), the mean absolute error was 0.41 eV (46% of the mean size) in rev-vdW-DF2, 0.50 (55%) in r²SCAN+rVV10, 0.35 (39%) in optB88-vdW and 0.16 (18%) in RPBE. On average rev-vdW-DF2 put the 7 from the gas 0.56 eV (77%) too low, the 5 splittings on the surface 0.29 eV (31%) too low and the 3 recombinations 0.28 eV (22%) too high. In rev-vdW-DF2, 29 differences between them of over 0.2 eV (0.87 on average) were 58% off, and 86% had the right sign. So rev-vdW-DF2 missed our pass mark (0.2 eV and 25%, with differences under 50% off and 85% right in sign). RPBE met it. Trends between faces are barely tested. No measured case had a halogen, a precursor or a large ligand, or was on Mo or a silicide."], "members": [{"member": "CoAl(110)", "rev-vdW-DF2": 0.28, "r²SCAN+rVV10": 0.22, "optB88-vdW": 0.41, "RPBE": 0.36}, {"member": "RuAl(110)", "rev-vdW-DF2": 0.22, "r²SCAN+rVV10": 0.19, "optB88-vdW": 0.33, "RPBE": 0.24}], "agreement": {"margin": 0.05, "all methods but RPBE": {"on_each_member's_sign": {"agree": 2, "disagree": 0}, "on_each_pair's_order": {"agree": 0, "disagree": 0, "too_close_to_tell": 1}}, "all methods": {"on_each_member's_sign": {"agree": 2, "disagree": 0}, "on_each_pair's_order": {"agree": 0, "disagree": 0, "too_close_to_tell": 1}}, "r²SCAN+rVV10 against rev-vdW-DF2": {"on_each_member's_sign": {"agree": 2, "disagree": 0}, "on_each_pair's_order": {"agree": 0, "disagree": 0, "too_close_to_tell": 1}, "mean_difference": -0.045, "mean_absolute_difference_as_percent_of_the_mean_size": 18.0, "mean_absolute_difference_in_changes_between_members_as_percent_of_their_mean_size": 50.0}, "optB88-vdW against rev-vdW-DF2": {"on_each_member's_sign": {"agree": 2, "disagree": 0}, "on_each_pair's_order": {"agree": 1, "disagree": 0}, "mean_difference": 0.12, "mean_absolute_difference_as_percent_of_the_mean_size": 48.0, "mean_absolute_difference_in_changes_between_members_as_percent_of_their_mean_size": 33.3}, "RPBE against rev-vdW-DF2": {"on_each_member's_sign": {"agree": 2, "disagree": 0}, "on_each_pair's_order": {"agree": 1, "disagree": 0}, "mean_difference": 0.05, "mean_absolute_difference_as_percent_of_the_mean_size": 20.0, "mean_absolute_difference_in_changes_between_members_as_percent_of_their_mean_size": 100.0}}}]}